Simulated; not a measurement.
{"formula": "Ca0.75Sr0.25SiO3", "space_group": "P-1", "property": "random alloy", "of": {"alloy": "Ca1-xSrxSiO3", "x": 0.25}, "method": {"name": "r²SCAN on a special quasirandom cell of 120 atoms, at 0 K and without the entropy of mixing; the gap is HSE06's without spin–orbit coupling, self-consistent on one k-point, plus what a dense mesh adds in the end members, and with degenerate band edges averaged", "program": "The DFT code, and icet 4.0 for the arrangement", "known_error": "In our tests on 19 crystals other than halides to which it gave over 6 eV, HSE06 missed the measured gap, mostly an edge of absorption, by 0.65 eV on average, and was usually too narrow; in 15 alloys, mostly of tetrahedral semiconductors, its bowing was 0.2 eV off on average."}, "notes": ["In our tests two codes' mixing energies differed by up to 1.3 meV per atom, which here would be 0.03 eV in the interaction parameter.", "The distances are means over each shared site's 6 or 8 nearest atoms.", "Sr is spread evenly over 3 kinds of site, though real atoms may prefer one."], "caution": "Some of these results are doubtful; see the notes after them.", "values": {"band_gap_eV": 6.46, "band_gap_with_spin_orbit_eV": 6.46, "gap_type": null, "valence_top_at": "Γ", "conduction_bottom_at": "Γ", "bowing_at_this_x_eV": 0.18, "end_members_gaps_in_this_structure_eV": {"CaSiO3": 6.59, "SrSiO3": 6.19}, "mixing_energy_meV_per_atom": 2.4, "interaction_parameter_eV_per_shared_site": 0.065, "formation_energy_eV_per_atom": -3.258, "density_g_per_cm3": 3.29, "volume_Å3_per_atom": 12.94, "volume_above_vegards_law_percent": 0.1, "mean_nearest_neighbour_distances_Å": {"Ca–O": 2.46, "Sr–O": 2.57}}, "structure": {"cell": {"a": 6.721, "b": 6.76, "c": 9.418, "alpha": 69.37, "beta": 83.51, "gamma": 75.8}, "sites": [[{"Ca": 0.75, "Sr": 0.25}, "2i", 0.0777, 0.416, 0.3373], [{"Ca": 0.75, "Sr": 0.25}, "2i", 0.238, 0.2549, 0.0001], [{"Ca": 0.75, "Sr": 0.25}, "2i", 0.4162, 0.7677, 0.3487], ["Si", "2i", 0.0385, 0.0225, 0.7007], ["Si", "2i", 0.2688, 0.772, 0.9825], ["Si", "2i", 0.387, 0.6635, 0.7058], ["O", "2i", 0.0443, 0.7306, 0.4005], ["O", "2i", 0.1295, 0.5992, 0.0598], ["O", "2i", 0.1329, 0.0009, 0.8627], ["O", "2i", 0.1441, 0.1059, 0.2634], ["O", "2i", 0.2363, 0.9011, 0.6164], ["O", "2i", 0.2671, 0.4722, 0.7415], ["O", "2i", 0.3847, 0.8412, 0.0898], ["O", "2i", 0.4197, 0.3773, 0.4048], ["O", "2i", 0.447, 0.6892, 0.8629]], "relaxed_in": "r²SCAN", "starting_structure": "one between the relaxed CaSiO3 and SrSiO3, both begun in the structure of CaSiO3, which is a measured one from the Crystallography Open Database"}, "ground_state": {"method": "r²SCAN", "program": "dft", "energy_above_hull_meV_per_atom": 17}, "notes_on_the_results": {"notes": ["The direct and indirect gaps are too close to tell which is the smaller.", "Among measured and predicted phases the hull is of another form of CaSiO3 (P-1) and SrSiO3 (C2/c), and lies 15 meV per atom below the end members in this structure, from which the mixing energy is taken.", "The structure is the supercell's average, in CaSiO3's symmetry, and the atoms lie up to 0.19 Å from its sites. A learned potential took the relaxation's first steps, and DFT finished it.", "The formation energy is relative to fcc Ca, fcc Sr (ferromagnetic in r²SCAN, unlike the real metal; the moments lower that metal by about 8 meV per Sr atom), diamond Si and O₂ molecules."]}, "run_times": {"this_property": ["The learned potential PET-MAD, first guess at the structure, which DFT may not use, 2 runs (30 atoms): 12 to 17 s each on 4 vCPUs.", "r²SCAN single point, 2 runs (30 atoms): 14 s (120 k-points) and 31 s (32 k-points, spin-polarised) on 16 vCPUs.", "r²SCAN relaxation (30 atoms, 32 k-points, 5 steps): 8 s on 16 vCPUs (AMD EPYC).", "r²SCAN single point with band energies, 2 runs (30 atoms, 32 k-points): 6 s (bands at 15 k-points) and 13 s (bands at 104 k-points) on 16 vCPUs (AMD EPYC).", "r²SCAN single point, 4 runs (30 atoms): from 13 s (24 k-points, spin-polarised) to 42 s (120 k-points) on 16 vCPUs (Intel Xeon), summing to 85 s.", "r²SCAN relaxation, 2 runs (5 steps): 7 s (30 atoms, 24 k-points) and 2.2 min (120 atoms, 2×2×2 k-mesh) on 16 vCPUs.", "r²SCAN single point with band energies, 3 runs: from 7 s (30 atoms, 24 k-points, bands at 45 k-points) to 53 s (30 atoms, 24 k-points, bands at 104 k-points) on 16 vCPUs, summing to 1.7 min.", "r²SCAN single point with band energies, 2 runs (30 atoms, 4 k-points, bands at 4 k-points): 10 to 11 s each on 4 vCPUs (Intel Xeon).", "The learned potential PET-MAD, relaxations of the shaken end members, with the choice of their supercell (120 atoms): 80 s on 4 vCPUs (Intel Xeon).", "HSE06 single point with band energies, 4 runs (30 atoms, bands at 4 k-points): from 38 s (18 k-points) to 77 s (4 k-points) on 16 vCPUs (Intel Xeon), summing to 3.6 min.", "icet and the learned potential PET-MAD, search for a special quasirandom structure, and its relaxation to start DFT from (120 atoms): 85 s on 4 vCPUs (Intel Xeon).", "r²SCAN+SOC single point with band energies, 2 runs (30 atoms, 4 k-points, bands at 4 k-points): 14 to 21 s each on 16 vCPUs (Intel Xeon).", "HSE06 single point with unfolded bands (120 atoms, 1 k-point, bands at 4 k-points): 32 min on 16 vCPUs (Intel Xeon).", "Together these used 12 vCPU-hours.", "Its runs, timed or not, include those on its pure end members."]}}